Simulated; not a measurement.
{"formula": "WRh4Pt7", "space_group": "P-1", "property": "Bader charges", "method": {"name": "r²SCAN, with Bader's analysis of the density", "program": "our DFT code", "known_error": "In our tests on over 100 crystals, our DFT code's and VASP's mean charges of an element differed by 0.01 e in the median, and by about 0.3 e at most, in perchlorates, where our DFT code's match a calculation with all the electrons."}, "notes": ["Sites are numbered by element in the order of the structure's list, and are given only where an element's atoms differ by 0.05 e or more.", "A Bader charge is not an oxidation state: in a salt it's usually smaller, and in an alloy it also counts how the atoms share the space.", "Our own script averages the atoms' charges, and gives any maximum of the density on a bond between two like atoms of a non-metal or metalloid to those atoms.", "Electrons between the atoms, as in an electride, count as an atom's unless the density has a maximum there.", "The values leave out spin–orbit coupling."], "values": {"mean_charges_e": {"W": 1.41, "Rh": 0.14, "Pt": -0.28}, "charges_of_unlike_sites_e": {"Rh1": 0.2, "Rh2": 0.08, "Pt1": -0.34, "Pt2": -0.25, "Pt3": -0.28, "Pt4": -0.29}, "mean_basin_volumes_Å3": {"W": 12.3, "Rh": 13.7, "Pt": 15.7}}, "structure": {"cell": {"a": 4.771, "b": 5.505, "c": 7.281, "alpha": 79.07, "beta": 70.94, "gamma": 90.04}, "sites": [["W", "1a", 0, 0, 0], ["Rh", "2i", 0.1687, 0.4136, 0.3383], ["Rh", "2i", 0.3319, 0.8338, 0.6725], ["Pt", "1c", 0, 0.5, 0], ["Pt", "2i", 0.1597, 0.9182, 0.3335], ["Pt", "2i", 0.3265, 0.3311, 0.672], ["Pt", "2i", 0.4992, 0.7527, 0]], "relaxed_in": "r²SCAN", "starting_structure": "a calculated one from the Alexandria database"}, "ground_state": {"method": "r²SCAN", "program": "our DFT code", "energy_above_hull_meV_per_atom": 54, "magnetic_order": "none"}, "run_times": {"this_property": ["Our DFT code, r²SCAN single point with Bader charges (12 atoms, 540 k-points): 62 s on 16 vCPUs (Intel Xeon)."]}}